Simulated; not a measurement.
{"formula": "BiScCr2O6", "space_group": "R3", "property": "relaxed structure and formation energy", "method": {"name": "r²SCAN+U (U = 1 eV on Cr)", "program": "dft", "known_error": "On oxides and halides with a U in our tests, it missed measured formation enthalpies by 0.03 eV per atom and volumes by 1% on average. Its competing phases and elements may have used one too. Put on one zero, their energies agreed within 0.13 meV per atom in nine of ten, but about one magnetic run in fifty ended in another state."}, "notes": ["A learned potential took the relaxation's first steps, and DFT finished it. No distortion of lower symmetry was looked for, except any that an order of spins or orbitals brings, so the crystal may be unstable against one.", "The values with spin–orbit coupling rest on a further run, with no atom moved and the spins started along c. All the others leave it out. In our tests on four compounds of Pb, formation energies lay 0.12 eV per atom below measured enthalpies on average without the coupling, and 0.03 below with it.", "The hull is built from a list of measured and predicted phases of these elements, in the same method. Most of those were relaxed by a learned potential and then loosely by DFT, which in a few left the potential's cell as it was.", "The energies of the metals with a U, and of O₂, F₂ and Cl₂, each have a shift that is fitted to measured formation enthalpies.", "A label such as Cr1 counts that element's sites, in the structure's order.", "Our list of phases has no other structure of this formula, so none was compared.", "Its gap is called direct or indirect in the zone of the magnetic cell, which is twice as large as the crystal's primitive cell and folds its bands.", "In our tests on oxides, the gap in r²SCAN with a U missed measured ones by 0.5 eV on average, and was about as often too wide as too narrow.", "With spin–orbit coupling a gap in r²SCAN+U is usually too narrow, so it needn't be nearer the real one than the gap without.", "r²SCAN+U can choose the wrong magnetic order, or give one to a crystal that really has none."], "structure": {"cell": {"a": 5.352, "c": 13.627}, "sites": [["Bi", "3a", 0, 0, 0], ["Sc", "3a", 0, 0, 0.4844], ["Cr", "3a", 0, 0, 0.2731], ["Cr", "3a", 0, 0, 0.7761], ["O", "9b", 0.0139, 0.6294, 0.5331], ["O", "9b", 0.0201, 0.4318, 0.0361]], "relaxed_in": "r²SCAN+U (U = 1 eV on Cr)", "before_relaxation": {"source": "a calculated one from the Alexandria database", "space_group": "R3", "cell": {"a": 5.423, "c": 13.907}, "sites": [["Bi", "3a", 0, 0, 0], ["Sc", "3a", 0, 0, 0.4852], ["Cr", "3a", 0, 0, 0.2747], ["Cr", "3a", 0, 0, 0.7785], ["O", "9b", 0.0147, 0.6337, 0.5358], ["O", "9b", 0.023, 0.4275, 0.0399]]}}, "values": {"formation_energy_eV_per_atom": -2.448, "energy_above_hull_meV_per_atom": 71, "band_gap_eV": 2.64, "gap_is_direct": false, "least_direct_gap_eV": 2.75, "density_g_per_cm3": 6.69, "volume_Å3_per_atom": 11.27, "magnetic_order": "antiferromagnetic", "kind_of_order_is_decided_in_this_method": true, "net_moment_μB_per_formula_unit": 0.0, "formation_energy_with_spin_orbit_eV_per_atom": -2.398, "band_gap_with_spin_orbit_eV": 2.49, "dimensions_of_bonding": 3, "is_polar": true, "nearest_neighbours_Å": {"Cr–O": 1.96, "Sc–O": 2.13, "Bi–O": 2.31}, "neighbours": {"Bi": "6 O (3 at 2.31 and 3 at 2.44 Å)", "Sc": "6 O (3 at 2.13 and 3 at 2.18 Å)", "Cr1": "6 O at 2.00 Å [CrO₆ octahedron, angles 82 to 97°]", "Cr2": "6 O (3 at 1.96 and 3 at 2.03 Å) [CrO₆ octahedron, angles 83 to 96°]", "O1": "2 Cr at 2.00 and 2.03 Å, 1 Sc at 2.13 Å and 1 Bi at 2.44 Å", "O2": "2 Cr at 1.96 and 2.00 Å, 1 Sc at 2.18 Å and 1 Bi at 2.31 Å"}, "shortest_distances_of_other_pairs_Å": {"Sc–Cr": 2.88, "Bi–Cr": 3.05, "Bi–Sc": 3.71, "Cr–Cr": 3.81}, "lowest_mixture_of_other_formulas": [{"formula": "Cr2O3", "space_group": "R-3c", "share_of_atoms": 0.417, "formation_energy_eV_per_atom": -2.375, "structure_is_from": "the Materials Project"}, {"formula": "Sc3CrO6", "space_group": "R-3", "share_of_atoms": 0.333, "formation_energy_eV_per_atom": -3.561, "structure_is_from": "Alexandria"}, {"formula": "Bi2O3", "space_group": "P2_1/c", "share_of_atoms": 0.25, "formation_energy_eV_per_atom": -1.373, "structure_is_from": "the Materials Project"}], "energy_above_that_mixture_meV_per_atom": 71}, "notes_on_the_results": {"notes": ["Through its 6 O, Bi shares a face with 1 Cr, edges with 3 Cr, and corners with 6 Sc and 3 Cr. Through its 6 O, Sc shares a face with 1 Cr, edges with 3 Cr, and corners with 6 Bi and 3 Cr. Through its 6 O, Cr1 shares a face with 1 Sc, edges with 3 Bi, and corners with 3 Sc and 6 Cr (Cr–O–Cr 141 to 153°). Through its 6 O, Cr2 shares a face with 1 Bi, edges with 3 Sc, and corners with 3 Bi and 6 Cr (Cr–O–Cr 141 to 153°).", "The formation energy is relative to rhombohedral Bi, hcp Sc (ferromagnetic in r²SCAN, unlike the real metal; the moments lower that metal by about 40 meV per Sc atom), Cr's fitted energy and O₂'s fitted energy.", "Occupations of the d shells' natural orbitals, out of 1 for each spin, with U = 1 eV on Cr: Cr1, majority 0.98 × 3, 0.30 × 2 and minority 0.23 × 2, 0.10, 0.09 × 2; Cr2, majority 0.98 × 3, 0.31 × 2 and minority 0.23 × 2, 0.10 × 2, 0.09."]}, "run_times": {"relaxation_and_ground_state": ["The learned potential PET-OMat, first guess at the structure, which DFT may not use (10 atoms): 12 s on 4 vCPUs (AMD EPYC).", "r²SCAN+U single point, 9 runs: from 8 s (10 atoms, 98 k-points, light settings) to 27 s (10 atoms, 7×7×7 k-mesh, spin-polarised) on 4 vCPUs (AMD EPYC), summing to 2.1 min.", "r²SCAN+U single point, 7 runs (spin-polarised): from 12 s (10 atoms, 392 k-points) to 16 s (20 atoms, 196 k-points) on 16 vCPUs (AMD EPYC), summing to 1.7 min.", "r²SCAN+U relaxation, 4 runs (spin-polarised): from 10 s (10 atoms, 98 k-points, 5 steps) to 16 s (20 atoms, 36 k-points, 5 steps) on 16 vCPUs (AMD EPYC), summing to 49 s.", "r²SCAN+U single point with band energies, 2 runs (20 atoms, 196 k-points, spin-polarised): 18 s (bands at 10 k-points) and 28 s (bands at 47 k-points) on 16 vCPUs (AMD EPYC).", "r²SCAN+U single point with band energies (20 atoms, 32 k-points, bands at 10 k-points, spin-polarised): 21 s on 4 vCPUs (AMD EPYC).", "r²SCAN+U+SOC single point with band energies, 2 runs (20 atoms, 32 k-points): 60 s (bands at 10 k-points) and 5.7 min (with a search for the band edges over many further k-points) on 16 vCPUs.", "Together these used 2.8 vCPU-hours."]}}